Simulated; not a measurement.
{"formula": "Ge3N4", "space_group": "Fd-3m", "property": "a first look at the mean thermal expansion and, from orthorhombic up, each axis's", "method": {"name": "quasi-harmonic phonons in a learned potential, starting from the crystal as relaxed in r²SCAN", "program": "the learned potential PET-OMAD", "settings": {"potential": "PET-OMAD"}, "run_in": "PET-OMAD", "by_quantity": ["bulk modulus: PET-OMAD, Reuss's bound at 300 K, on a structure that the potential relaxed and DFT didn't", "Grüneisen parameter, linear thermal expansion: PET-OMAD, quasi-harmonic to first order, on a structure that the potential relaxed and DFT didn't, at 300 K", "heat capacity: PET-OMAD, quasi-harmonic to first order, at constant pressure, on a structure that the potential relaxed and DFT didn't, at 300 K", "mean linear thermal expansion: PET-OMAD, quasi-harmonic to first order, on a structure that the potential relaxed and DFT didn't"], "in_general": "The potential, not DFT, relaxes the crystal, whose phonons are calculated with it pulled and pushed. Grüneisen's relation gives the expansion, at the volume of 0 K. A potential's phonons can change erratically with strain. Which axis expands most is often wrong. The potential gives the forces and stresses. Our own scripts relax the crystal and take its compliance and force constants by finite differences, phonopy interpolates those, and the scripts sum over the modes.", "caveats": ["This first-order formula was chosen here over the full quasi-harmonic one because it matched measured expansions better, and this crystal may have been among those compared."]}, "values": {"mean_linear_thermal_expansion_at_300_K_by_a_learned_potential_in_10⁻⁶/K": 5.2, "mean_linear_thermal_expansion_from_300_to_1000_K_by_a_learned_potential_in_10⁻⁶/K": 7.0, "mean_Grüneisen_parameter_at_300_K_by_a_learned_potential": 1.23, "thermal_pressure_coefficient_at_300_K_by_a_learned_potential_in_MPa/K": 3.48, "Reuss_bulk_modulus_at_300_K_by_a_learned_potential_in_GPa": "219.8 (and 227.4 at 0 K without vibrations)", "heat_capacity_at_constant_pressure_at_300_K_by_a_learned_potential_in_J/(K·mol_of_atoms)": 17.1, "thermal_expansion_along_a_at_300_K_by_a_learned_potential_in_10⁻⁶/K": 5.2, "thermal_expansion_along_b_at_300_K_by_a_learned_potential_in_10⁻⁶/K": 5.2, "thermal_expansion_along_c_at_300_K_by_a_learned_potential_in_10⁻⁶/K": 5.2}, "structure": {"origin_choice": 2, "cell": {"a": 8.215}, "sites": [["Ge", "8a", 0.125, 0.125, 0.125], ["Ge", "16d", 0.5, 0.5, 0.5], ["N", "32e", 0.2581, 0.2581, 0.2581]], "relaxed_in": "r²SCAN", "starting_structure": "a calculated one from the Materials Project"}, "notes_on_the_results": {"notes": ["Thermal expansion, quasi-harmonic to first order, in the learned potential PET-OMAD, which learned PBEsol. The potential itself relaxed the crystal, to 9.94 Å³ per atom, and every value here is for that structure, which DFT didn't relax. The phonons are on a dense mesh, with the crystal pulled and pushed a little. It leaves out electrons, spins, defects, melting and other changes of phase, and any anharmonicity beyond the modes' shift with strain.", "At 300 K the mean linear coefficient is 5.2 × 10⁻⁶/K. The mean coefficient is 1.4 at 100 K, 3.6 at 200 K, 6.2 at 400 K, 6.7 at 500 K, 7.3 at 700 K, 7.6 at 1000 K and 7.8 at 1300 K, and averages 7.0 from 300 to 1000 K. The modes and the stiffness are kept as at 0 K, so a real crystal's coefficient usually rises further when hot.", "At 300 K the coefficient is the mean Grüneisen parameter, 1.23, times the heat capacity, 2.83 J/(K cm³), over three times the bulk modulus, 221.5 GPa by Reuss's bound, all at the volume that zero-point motion gives at 0 K. The first two multiply to the thermal pressure coefficient, by which the pressure rises at fixed volume: 3.48 MPa/K.", "The lowest third of the modes, at 206 cm⁻¹ on average and with 93% of their kinetic energy on Ge, have a Grüneisen parameter of 1.10, and add 2.1 × 10⁻⁶/K to the mean coefficient. For the middle third (69% on N, and so perhaps on both sides of a gap in the spectrum) those are 1.22 and 1.7, and for the highest (673 cm⁻¹, 95% on N) 1.51 and 1.4.", "Zero-point motion changes the static crystal's volume by +0.81%, and warming to 300 K by a further +0.22%. That takes the bulk modulus from the static crystal's 227.4 GPa to 219.8. The heat capacity at 300 K is 17.1 J/(K·mol of atoms) at constant volume, and 17.1 at constant pressure."]}, "run_times": {"this_calculation": ["The learned potential PET-OMAD, relaxation (14 atoms): 8 s on 4 vCPUs (AMD EPYC).", "The learned potential PET-OMAD, relaxation, and quasi-harmonic phonons in supercells (14-atom unit cell): 59 s on 4 vCPUs (AMD EPYC).", "Together these used 4.5 vCPU-minutes."]}}